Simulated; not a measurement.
{"molecule": "GeBrI2", "what": "The cross section and rate for the ionisation of bromodiiodogermyl radical by electrons, with its polarisability, in the gas", "formula": "BrGeI2", "about": "Each species is calculated as one molecule in vacuum, in its lowest form found. Molecules are chosen to fill series, and some have never been made.", "series": ["The ions of MBrI2, in the gas", "The ions of GeI2X, in the gas", "The ions of GeBrX2, in the gas", "The ions of GeBrₙI2, in the gas", "The ions of GeBr₃₋ₙIₙ, in the gas", "The ions of GeBrIₙ, in the gas"], "method": {"structure": "The lowest form found of the neutral, a doublet, from starts that the learned potential OrbMol-v2 proposed. It was relaxed in ωB97X-D3(BJ), in PySCF.", "cross_section": "The binary-encounter-Bethe (BEB) model of Kim and Rudd (Phys. Rev. A 50, 3954), a formula with no fitted constant, on the binding and kinetic energies of Hartree–Fock orbitals from PySCF 2.15.1. Those are in def2-TZVP. The level with the largest share (90%) of the orbital that ωB97X-D3(BJ)'s ion lacks is moved to ωB97M-V's vertical ionisation energy, as is any that lies above that, and the others keep Hartree–Fock's energies, which are often too deep. The rates depend strongly on those levels, so they're rougher than the peak. It's the total over all the ions that a collision gives, but leaves out excitation followed by autoionisation. Orbitals of like energies are listed together. Atoms beyond Ne have that basis uncontracted, and SBKJC core potentials, after Huo and Kim (Chem. Phys. Lett. 319, 576). Ionisation from those cores is left out.", "on_G₀W₀'s_levels": "The same sum, on ωB97X-D3(BJ)'s orbitals in that basis, with their binding energies from PySCF's G₀W₀ (density-fitted, by analytic continuation), and with no level moved. Each estimates a band of the photoelectron spectrum, without spin–orbit coupling, though beyond about 20 eV a real band often breaks up into satellites. Levels that DFT puts deeper than 40 eV only keep DFT's energies, and are marked so. A level's make-up is Löwdin's, in the free atoms' orbitals. Each spin has levels of its own, which only roughly stand for the ion's multiplets.", "dipole_and_polarisability": "ωB97M-V without its VV10 term, in PySCF, with all electrons in x2c-TZVPPall and diffuse functions. The polarisability is the electronic part alone, from the dipole in small static fields."}, "checks_against_measurements": ["On 13 measured peak cross sections of main-group molecules (etchants, CO2 and halides of Si, Ga, Ge and Sn), BEB on Hartree–Fock's levels is off by a mean of 1.54 Å² (20.6%), and it misses the limits that were set beforehand (20% in values, 50% in their differences, and 85% of those with the right sign). Its mean signed error is -9.8%, and its largest is 3.71 Å². Its differences between related molecules are 38% off, and 10 of the 11 that are clearly not zero have the right sign. On those 13, BEB on G₀W₀'s levels is off by 22.7%, and misses the limits too. On 7 more (alcohols, oxides of nitrogen and C2H2), which are too few to judge, the two are off by 12.5% and 20.6%, or 16.1% and 19.5% with a rough value for SiMe4.", "The rates, and the cross sections away from the peak, aren't checked.", "On 240 measured photoelectron bands up to 20 eV, of 50 small closed-shell molecules with no metal (matched in order), G₀W₀ is off by a mean of 0.24 eV (1.6%) and at most 1.0 eV, which passes the limit of 3% that was set beforehand. On 58 measured first bands of closed shells, many with heavy atoms, G₀W₀ is off by a mean of 0.15 eV (1.3%) and at most 0.5 eV, which passes the limit of 3% that was set beforehand. Radicals' aren't checked.", "On 16 measured polarisabilities (of hydrides, halides, three metallocenes and OsO4), ωB97M-V is off by a mean of 0.31 Å³ (3.6%), which passes the limit of 6% that was set beforehand, as do its trends. It had no case like this one, so this counts as unchecked."], "vertical_ionisation_energy_eV": {"ωB97M-V": 8.55, "PBE0-D3(BJ)": 8.47, "r²SCAN-D4": 8.47, "B2GP-PLYP-D3(BJ)": 8.39, "CCSD(T)": 8.39}, "Hartree–Fock_orbitals_[binding_eV,kinetic_eV,electrons]": [[9.4, 15.7, 1, "moved to the ionisation energy"], [10.4, 13.8, 3], [10.7, 14.2, 3], [11.0, 13.2, 1], [11.2, 16.4, 1], [11.4, 13.9, 1], [11.7, 16.5, 1], [12.1, 15.3, 1], [12.8, 13.9, 2], [13.2, 14.2, 2], [13.6, 15.5, 1], [17.6, 12.2, 1], [18.8, 11.7, 1], [24.6, 10.3, 2], [25.4, 9.4, 2], [28.6, 12.3, 2]], "BEB_cross_section_Å²": {"10 eV": 0.209, "12 eV": 1.44, "15 eV": 4.73, "20 eV": 9.31, "30 eV": 14.3, "50 eV": 17.2, "70 eV": 17.0, "100 eV": 15.5, "200 eV": 11.3, "500 eV": 6.17, "1000 eV": 3.63}, "its_peak": {"eV": 56, "Å²": 17.3}, "BEB_rate_coefficient_for_Maxwellian_electrons_m³_per_s": {"kT = 2 eV": {"value": 7.8e-16, "with_the_methods'_highest_and_lowest_ionisation_energies": [7.8e-16, 8.1e-16]}, "kT = 3 eV": {"value": 5.8e-15, "with_the_methods'_highest_and_lowest_ionisation_energies": [5.8e-15, 6e-15]}, "kT = 5 eV": {"value": 3.4e-14, "with_the_methods'_highest_and_lowest_ionisation_energies": [3.4e-14, 3.4e-14]}, "kT = 10 eV": {"value": 1.5e-13, "with_the_methods'_highest_and_lowest_ionisation_energies": [1.5e-13, 1.5e-13]}}, "on_G₀W₀'s_levels": {"G₀W₀_levels_[binding_eV,kinetic_eV,electrons,make-up]": [[8.7, 16.2, 1, "44% I 5p, 24% Ge 4p"], [9.9, 14.2, 3, "95% I 5p"], [10.2, 14.7, 3, "80% I 5p"], [10.5, 13.8, 1, "74% I 5p, 23% Br 4p"], [10.7, 16.6, 1, "59% Br 4p, 37% I 5p"], [10.8, 14.1, 1, "68% I 5p, 28% Br 4p"], [11.0, 16.4, 1, "62% Br 4p, 36% I 5p"], [11.5, 14.2, 1, "59% Br 4p, 24% I 5p"], [11.9, 13.6, 1, "48% Br 4p, 25% I 5p"], [12.2, 13.5, 1, "44% I 5p, 28% Br 4p"], [12.4, 14.9, 1, "41% Br 4p, 31% I 5p"], [12.5, 13.4, 1, "54% I 5p, 22% Ge 4p"], [12.8, 15.4, 1, "46% Br 4p, 27% I 5p"], [16.4, 12.2, 1, "40% Ge 4s, 21% I 5p"], [16.9, 11.9, 1, "45% Ge 4s"], [21.4, 10.6, 2, "88% I 5s"], [22.0, 9.7, 2, "74% I 5s"], [24.4, 12.3, 2, "81% Br 4s"]], "BEB_cross_section_Å²": {"10 eV": 0.19, "12 eV": 2.0, "15 eV": 5.79, "20 eV": 10.7, "30 eV": 16.2, "50 eV": 19.1, "70 eV": 18.7, "100 eV": 17.0, "200 eV": 12.2, "500 eV": 6.64, "1000 eV": 3.9}, "its_peak": {"eV": 54, "Å²": 19.1}, "BEB_rate_coefficient_for_Maxwellian_electrons_m³_per_s": {"kT = 2 eV": 9.8e-16, "kT = 3 eV": 7.1e-15, "kT = 5 eV": 4e-14, "kT = 10 eV": 1.7e-13}, "agreement": "Its first level, at 8.74 eV, is 1% above ωB97M-V's vertical ionisation energy without its spin–orbit shift. Its peak is 11% above that on Hartree–Fock's levels, and its rate at kT = 3 eV is 22% above theirs."}, "in_ωB97M-V": {"dipole_moment_D": 0.84, "mean_polarisability_Å³": 19.5}, "atoms_in_ωB97X-D3(BJ)_Å": "Ge 0.000 0.000 0.000; Br 1.686 -1.225 -0.971; I 0.743 2.370 0.172; I -0.455 -0.937 2.261", "run_times": ["ωB97X-D3(BJ) relaxations of a neutral species, with its vibrations, and its single points in four functionals and with spin–orbit coupling, and its ions at that structure, its Hartree–Fock orbitals and its dipole in small fields, in PySCF (4 atoms): 554 s on 8 vCPUs (AMD EPYC).", "ωB97X-D3(BJ) single points of a neutral and its cation, with the neutral's Hartree–Fock orbitals and G0W0 levels, in PySCF (4 atoms): 202 s on 4 vCPUs (Intel Xeon)."]}